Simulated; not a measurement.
{"formula": "Zn3In2Se6", "space_group": "R3", "property": "point defect", "of": {"defect": "Li on Zn's site"}, "method": {"name": "r²SCAN+rVV10 supercell at one k-point, searched from several starting structures in PBEsol, corrected for its size, and set against HSE06's band edges", "program": "VASP 6.6.1, with our DFT code for the band edges and the permittivity, and pydefect 0.10.1 for the correction", "known_error": "Twenty-four acceptors' levels were 0.26 eV from measured ones on average, and mostly too deep, and localised holes were up to 0.8 eV too deep; formation energies were 0.5 eV off for Schottky and Frenkel pairs, nearly all in halides, and a like calculation of neutral oxygen vacancies was 0.8 eV off."}, "notes": ["Charges from +1 to −1 were calculated, in a supercell of 55 atoms whose images lie 10.4 Å apart. There, at one mean-value k-point, away from Γ, VASP relaxed ten defect structures with PBEsol, and then, with r²SCAN+rVV10, the best at each charge that the defect held. A relaxation stops, often at its first step in the second functional, once it is predicted to gain under 4 meV more in the first or 8 meV in the second, and that gain is counted. One that runs out of steps may have up to 50 meV left. The size correction (after Kumagai and Oba) uses a static permittivity of 9.7 to 11.1 by axis.", "Only the nearest neighbours are listed, so longer bonds may be left out.", "The remaining notes are on the crystal's structure and ground state.", "The gap in r²SCAN+rVV10 is typically 20 to 30% too narrow, by our tests."], "caution": "Some of these results are doubtful; see the notes after them.", "structure": {"cell": {"a": 6.956, "c": 19.848}, "sites": [["Zn", "9b", 0.0016, 0.3139, 0], ["In", "3a", 0, 0, 0.1632], ["In", "3a", 0, 0, 0.4964], ["Se", "3a", 0, 0, 0.2957], ["Se", "3a", 0, 0, 0.6279], ["Se", "3a", 0, 0, 0.9503], ["Se", "9b", 0.0363, 0.3699, 0.456]], "relaxed_in": "r²SCAN+rVV10", "starting_structure": "a calculated one, made by putting other elements into a structure from the Materials Project or the Crystallography Open Database and relaxing it with the learned potential PET-OMat"}, "values": {"host_band_gap_eV": 1.88, "stable_charges": [0, -1], "further_charges_may_be_stable": true, "transition_levels": [{"charges": "0/-1", "above_valence_band_eV": 0.65, "below_conduction_band_eV": 1.23, "kind": "hole localised at the defect"}], "formation_energy_with_fermi_level_at_valence_band_top_eV": {"+1": 1.57, "0": 0.75, "-1": 1.4}, "formation_energy_with_fermi_level_in_mid_gap_eV": 0.45, "growth_for_these_energies": {"favours_the_defect": "most", "chemical_potentials_from_elements_at_0_K_eV": {"Li": -2.36, "Zn": -1.66}, "in_equilibrium_with": ["the phases into which the crystal would decompose, in its place", "elemental Se", "solid ZnSe from the Materials Project", "solid ZnIn₂Se₄ from the Materials Project", "solid LiInSe₂ from the Materials Project"]}, "unpaired_electrons": {"0": 1, "-1": 0}, "capture_of_a_carrier": {"charge_before": 0, "captures": "electron", "zero_phonon_line_eV": 1.23, "relaxation_energy_eV": 0.41, "mean_phonon_energy_meV": 23, "huang_rhys_factor": 17.9, "classical_barrier_to_nonradiative_capture_eV": 0.41, "emission_peak_if_radiative_eV": 0.82, "emission_width_at_300_K_eV": 0.35}}, "ground_state": {"method": "r²SCAN+rVV10", "program": "our DFT code", "energy_above_hull_meV_per_atom": 19, "magnetic_order": "none"}, "notes_on_the_results": {"notes": ["Aligned by the mean electrostatic potential, HSE06's valence-band top lies 0.30 eV below r²SCAN+rVV10's, and its conduction-band bottom 0.20 eV above r²SCAN+rVV10's, whose gap is 1.38 eV with the supercell's settings. Unless it is said below, a deep level stays put while those edges move, so its depth changes by that edge's shift.", "At the level (0/−1) the hole is localised on a single Se (one with 1 Li and 2 Zn neighbours). Its energy is taken from the orbital that it empties, in the distorted cell with that orbital filled, since r²SCAN would spread it out, and moves with the valence-band top from r²SCAN to HSE06. It isn't known whether the defect can turn positive, since no starting structure put a second hole into the first one's distortion.", "At a charge of −1, it has 4 Se at 2.45 to 2.55 Å, where Zn had 4 Se at 2.39 to 2.52 Å. At a charge of 0 the defect has the localised hole. 67% of its orbital is on one Se, with 7% on another Se nearby. The first Se's 2 bonds to Zn, of 2.34 Å, lengthen by 0.07 Å, and its bond to Li, of 2.45 Å, lengthens by 0.06 Å. The Se moves 0.38 Å relative to those neighbours.", "These energies put the crystal 19 meV per atom above its competing phases of other formulas, which is within the functional's error, so it is taken as level with them, which narrows the chemical potentials' range or fixes them.", "At a charge of 0 the defect can capture an electron from the conduction-band bottom, which frees 1.23 eV. The atoms then move, by 4.7 amu^½ Å in mass-weighted distance, and give 0.41 eV to phonons, so the emission peaks at 0.82 eV. Of that relaxation, 0.10 eV is the correction for the cell's size, mostly for the ions' polarisation beyond it. The motion and its forces are only those within the cell. By the forces that set off that motion, the phonons' mean energy is 23 meV, and so the Huang–Rhys factor is 18. That makes the band 0.23 eV wide at half its height in the cold, and 0.35 eV at 300 K. The two states' parabolas cross 0.41 eV up, which is the classical barrier to capture without light. Any error in HSE06's gap passes into these energies. Stiff modes rule the phonons' mean energy, so the Huang–Rhys factor is a lower bound. In our tests in GaN, this method's emission peaks were 0.15 to 0.9 eV too low.", "With the Fermi level less than 0.49 eV below the conduction-band bottom its energy is below zero, so it would form until it had pushed the Fermi level back."]}, "run_times": {"this_property": ["Our DFT code, r²SCAN single point, 2 runs (11 atoms): 11 s (50 k-points) and 24 s (162 k-points) on 4 vCPUs (AMD EPYC).", "Our DFT code, r²SCAN single point with band energies, 4 runs (11 atoms): from 11 s (50 k-points, bands at 3 k-points) to 28 s (81 k-points, bands at 4 k-points) on 4 vCPUs, summing to 77 s.", "Our DFT code, HSE06 single point (11 atoms, 4×4×4 k-mesh): 53 s on 16 vCPUs (AMD EPYC).", "Our DFT code, r²SCAN DFPT Γ-point phonons, permittivity and Born charges with their ground state (11 atoms, 98 k-points, further k-points of its own for the field's response): 72 s on 16 vCPUs (AMD EPYC).", "pydefect, finite-size charge corrections, 13 runs: 2 to 5 s each on 4 vCPUs, summing to 43 s.", "Its runs, timed or not, include those on the perfect crystal, and any on an element, but not those behind its hull of competing phases."]}}